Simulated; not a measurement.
{"formula": "Sc2IrGa", "space_group": "P4/mmm", "property": "electric field gradients and quadrupole couplings", "method": {"name": "r²SCAN", "program": "dft", "known_error": "These runs use's own PAW data, which differ from the ground state's."}, "notes": ["The gradients are for atoms at rest. Vzz is the tensor's principal value of largest size. A coupling is the size of eQVzz/h, for the isotope's tabulated quadrupole moment Q (Stone, IAEA, INDC(NDS)-0833, 2021).", "Spin–orbit coupling is left out, which can move the gradients at and beside Ir. In our tests it moved some heavy elements' by next to nothing, and Bi's in Bi₂Se₃ by over half."], "caution": "Some of these results are doubtful; see the notes after them.", "structure": {"cell": {"a": 3.264, "c": 6.613}, "sites": [["Sc", "2g", 0, 0, 0.2389], ["Ir", "1c", 0.5, 0.5, 0], ["Ga", "1d", 0.5, 0.5, 0.5]], "relaxed_in": "r²SCAN", "starting_structure": "a calculated one from the Open Quantum Materials Database"}, "values": {"sites": {"Sc": {"Vzz_1e21_V_per_m2": 0.16, "asymmetry": 0.0, "isotope": "45Sc", "quadrupole_coupling_size_MHz": 0.875, "highest_NQR_line_MHz": 0.187}, "Ir": {"Vzz_1e21_V_per_m2": -5.18, "asymmetry": 0.0, "Vzz_axis": "along c", "isotope": "191Ir", "quadrupole_coupling_size_MHz": 102, "highest_NQR_line_MHz": 51.1}, "Ga": {"Vzz_1e21_V_per_m2": 1.42, "asymmetry": 0.0, "isotope": "69Ga", "quadrupole_coupling_size_MHz": 5.89, "highest_NQR_line_MHz": 2.94}}}, "ground_state": {"method": "r²SCAN", "program": "dft", "energy_above_hull_meV_per_atom": 15, "magnetic_order": "none", "kind_of_order_is_decided_in_this_method": false}, "notes_on_the_results": {"notes": ["By Löwdin's projections in the DFT code, Ir's d orbitals hold 8.08 electrons, and dxy + dx²−y² − (dxz + dyz)/2 − dz² is −0.03, with z along the axis of Vzz. These counts move charge from anions to cations, so they compare only between sites with like neighbours, and to about 0.03 electron. A positive imbalance makes Vzz more positive, but uneven p orbitals, which aren't counted, often outweigh it.", "The gradient at Ir is less sure than the known error says.", "At Sc and Ga, a coarser mesh of k-points may change the gradient by up to a quarter, or by 0.04 × 10²¹ V/m² where it is small.", "The remaining notes are on the crystal's structure and ground state.", "Learned potentials relaxed some other structures of this formula and put them higher, and DFT didn't calculate them, so one may still be lower."]}, "run_times": {"this_property": ["r²SCAN single point with electric field gradients (4 atoms, 13,824 k-points): 1.8 min on 4 vCPUs (Intel Xeon).", "r²SCAN single point with electric field gradients on a coarser k-mesh as a check (4 atoms, 5,600 k-points): 39 s on 4 vCPUs (Intel Xeon).", "r²SCAN single point (4 atoms, 2,800 k-points): 18 s on 4 vCPUs (AMD EPYC).", "Together these used 11 vCPU-minutes."]}}